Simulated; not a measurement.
{"formula": "Ba4Sn3O10", "space_group": "I4/mmm", "property": "point defect", "of": {"defect": "interstitial H"}, "method": {"name": "r²SCAN supercell at one k-point, searched from several starting structures in PBEsol, relaxed in VASP, given its energies by single points in our DFT code, corrected for its size, and set against HSE06's band edges", "program": "VASP 6.6.1 for the supercells' structures, with our DFT code for their energies, our DFT code for the band edges and the permittivity, and pydefect 0.10.1 for the correction", "known_error": "Hydrogen's levels were 0.07 eV from measured ones on average in eight semiconductors, though in wide gaps it came out deep where a shallow state is also seen; formation energies were 0.5 eV off for Schottky and Frenkel pairs, nearly all in halides, and a like calculation of neutral oxygen vacancies was 0.8 eV off. All those tests but the oxygen vacancies' had VASP's energies for the supercells, and not our DFT code's. The cells weren't relaxed again in our DFT code, which would usually change the energies only slightly."}, "notes": ["Charges from +1 to −1 were calculated, in a supercell of 85 atoms whose images lie 9.3 Å apart. There, at one mean-value k-point, away from Γ, VASP relaxed eleven defect structures with PBEsol, and then, with r²SCAN, the best at each charge that the defect held. A relaxation stops, often at its first step in the second functional, once it is predicted to gain under 4 meV more in the first or 8 meV in the second, and that gain is counted. One that runs out of steps may have up to 50 meV left. The size correction (after Kumagai and Oba) uses a static permittivity of 14.9 to 18.6 by axis.", "Only its likeliest places were calculated, so a lower one may have been missed. Only the nearest neighbours are listed, so longer bonds may be left out. HSE06 often makes so wide a gap too narrow, by a few tenths of an eV or, in the widest, by over 2 eV, so levels may lie further from one edge or both than is given, and one just inside the true gap may be missed. The edges' error also passes into the formation energies of charged states, and of those with a shallow or localised carrier.", "The remaining notes are on the crystal's structure and ground state.", "The gap of an oxide of Zn, Cd, In or tetravalent Sn in r²SCAN is often half the real one."], "structure": {"cell": {"a": 4.143, "c": 29.83}, "sites": [["Ba", "4e", 0, 0, 0.2969], ["Ba", "4e", 0, 0, 0.4313], ["Sn", "2a", 0, 0, 0], ["Sn", "4e", 0, 0, 0.1387], ["O", "4c", 0, 0.5, 0], ["O", "4e", 0, 0, 0.0692], ["O", "4e", 0, 0, 0.2078], ["O", "8g", 0, 0.5, 0.1379]], "relaxed_in": "r²SCAN", "starting_structure": "a calculated one from the Alexandria database"}, "values": {"host_band_gap_eV": 3.13, "stable_charges": [1, 0], "transition_levels": [{"charges": "+1/0", "above_valence_band_eV": 3.11, "below_conduction_band_eV": 0.01, "kind": "shallow donor"}], "formation_energy_with_fermi_level_at_valence_band_top_eV": {"+1": -1.7, "0": 1.41, "-1": 5.3}, "formation_energy_with_fermi_level_in_mid_gap_eV": -0.14, "growth_for_these_energies": {"favours_the_defect": "most", "chemical_potentials_from_elements_at_0_K_eV": {"H": -0.71}, "in_equilibrium_with": ["H₂ gas at 1000 K and 1 bar"]}}, "ground_state": {"method": "r²SCAN", "program": "our DFT code", "energy_above_hull_meV_per_atom": 0, "magnetic_order": "none"}, "notes_on_the_results": {"notes": ["Aligned by the mean electrostatic potential, HSE06's valence-band top lies 0.82 eV below r²SCAN's, and its conduction-band bottom 0.14 eV above r²SCAN's, whose gap is 2.17 eV with the supercell's settings. These values leave out spin–orbit coupling, which hardly changes the ground state's gap. Unless it is said below, a deep level stays put while those edges move, so its depth changes by that edge's shift.", "The formation energies and levels are from single points in our DFT code with r²SCAN, at the same k-point, on the structures that VASP relaxed: the perfect cell's and the defect's at charges of +1, 0 and −1. The elements' energies are our DFT code's too, as the chemical potentials are. The structures, the spins, the orbitals that decide which states count and the band masses are VASP's. So are r²SCAN's own gap and band edges above.", "The level (+1/0) is shallow: no deeper state of its electron was found by a search that began in PBEsol, and a hydrogen-like model with a calculated band mass of 0.34 free-electron masses binds it by roughly 0.015 eV. No negative state was found to be stable in the gap (though the crossing (+1/−1) lies only 0.38 eV inside the conduction band).", "At a charge of +1, it has 1 O at 0.97 Å.", "At a charge of −1 it or the atoms near it can rearrange, but the best such structure that was found misses being stable by 0.77 eV where it comes nearest: it has 4 Ba at 2.44 Å and 4 O at 2.64 Å.", "H₂ is taken as no richer than at 1000 K and 1 bar, and all else is at 0 K. Steam and hydrogen's other gaseous compounds are counted only as solids at 0 K, so in a crystal that hydrogen reduces easily the true formation energy is higher. With the Fermi level less than 1.70 eV above the valence-band top its energy is below zero, so it would form until it had pushed the Fermi level back."]}, "run_times": {"this_property": ["Our DFT code, r²SCAN single point, 5 runs: from 8 s (17 atoms, 49 k-points) to 62 s (86 atoms, 1 k-point, spin-polarised) on 4 vCPUs, summing to 2.8 min.", "Our DFT code, HSE06 single point with band energies (17 atoms, 49 k-points, bands at 2 k-points): 71 s on 16 vCPUs (AMD EPYC).", "Our DFT code, r²SCAN single point with band energies (17 atoms, 81 k-points, bands at 4 k-points): 13 s on 4 vCPUs (AMD EPYC).", "Our DFT code, r²SCAN DFPT Γ-point phonons, permittivity and Born charges with their ground state (17 atoms, 81 k-points, further k-points of its own for the field's response): 46 s on 16 vCPUs (AMD EPYC).", "pydefect, finite-size charge corrections, 12 runs: 2 to 3 s each on 4 vCPUs (AMD EPYC), summing to 32 s.", "Its runs, timed or not, include those on the perfect crystal, and any on an element, but not those behind its hull of competing phases."]}}